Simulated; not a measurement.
{"formula": "Al2AsP", "space_group": "P-4m2", "property": "electronic permittivity and Born charges", "method": {"name": "HSE06 perturbation theory, with the ions held, on the structure from r²SCAN", "program": "dft", "known_error": "In our tests of HSE06 on 19 crystals without moments, the electronic permittivity was typically 2% from the measured one, and at worst 35% too low."}, "notes": ["The indices and the reflectance, at normal incidence, hold well below the gap and above the vibrations, and the polarisability is by Clausius and Mossotti's relation. A single permittivity is a mean over directions, and the single index and the reflectance follow from the mean electronic permittivity. The principal indices are listed lowest first, and the birefringence is their spread.", "Tensors have x along a and y in the plane of a and b, and a Born tensor is that of the atom at its site's listed position, with a row for each direction of the field.", "The structure's stability wasn't tested in HSE06.", "The remaining notes are on the crystal's structure and ground state.", "The gap in r²SCAN is typically 20 to 30% too narrow, by our tests."], "values": {"electronic_permittivity": 7.68, "refractive_index": 2.77, "principal_refractive_indices": [2.77, 2.77, 2.773], "birefringence": 0.003, "reflectance_below_the_gap": 0.221, "electronic_polarisability_Å3_per_formula_unit": 14.3, "electronic_permittivity_tensor": [[7.67, 0, 0], [0, 7.67, 0], [0, 0, 7.69]], "born_charges_e": [{"site": "Al", "mean": 2.21, "tensor": [[2.23, 0, 0], [0, 2.18, 0], [0, 0, 2.21]]}, {"site": "As", "mean": -2.08, "tensor": [[-2.06, 0, 0], [0, -2.06, 0], [0, 0, -2.14]]}, {"site": "P", "mean": -2.34, "tensor": [[-2.36, 0, 0], [0, -2.36, 0], [0, 0, -2.29]]}]}, "structure": {"cell": {"a": 3.943, "c": 5.578}, "sites": [["Al", "2g", 0, 0.5, 0.2581], ["As", "1a", 0, 0, 0], ["P", "1c", 0.5, 0.5, 0.5]], "relaxed_in": "r²SCAN", "starting_structure": "a calculated one, made by putting other elements into a structure from the Materials Project or the Crystallography Open Database and relaxing it with the learned potential PET-OMat"}, "ground_state": {"method": "r²SCAN", "program": "dft", "energy_above_hull_meV_per_atom": 7, "magnetic_order": "none"}, "run_times": {"this_property": ["HSE06 single point (4 atoms, 64 k-points): 9 s on 16 vCPUs (AMD EPYC).", "HSE06 DFPT permittivity and Born charges with their ground state (4 atoms, 64 k-points, 240-point k-mesh for the field's response in a reduced basis, 768-point k-mesh for the sum of the electric susceptibility, 3×3×3 k-mesh for the exact exchange in that response): 3.0 min on 32 vCPUs (AMD EPYC).", "Together these used 1.7 vCPU-hours."]}}